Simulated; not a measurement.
{"formula": "Sc2FeGa", "space_group": "P4/mmm", "property": "magnetocrystalline anisotropy and orbital moments", "method": {"name": "r²SCAN with spin–orbit coupling, in the projected form, by second variation, summed by tetrahedra", "program": "dft", "known_error": "On 20 ferromagnetic metals in our tests, given their measured structures and orders, it had the measured easy direction for 16 and the anisotropy constant within a factor of two for 10, but another order can reverse its sign. r²SCAN has no unique form for spins that can tilt. On 60 random magnets with small cells, in the DFT code but with smearing, older PAW data and coarser k-meshes, the spin–orbit part in its multicollinear form, which we trust less, differed from the projected form's by a median of 21%, and had the other sign for 6. In the projected form, second variation came within 10% of self-consistent runs for 56 of the 58 of those that had both."}, "notes": ["The anisotropy is for 0 K, and includes the dipolar energy. We haven't tested the orbital moments against measurements.", "The remaining notes are on the crystal's structure and ground state.", "r²SCAN puts the magnetic metals Cr, Fe and Co too low in energy beside many of their compounds, so one that has been made can seem unstable, most of all where that element is among its competing phases.", "r²SCAN can give a metal moments that are too large, or that the real one lacks, and can choose the wrong order."], "caution": "The crystal's structure or ground state is in some doubt; see the notes after the results.", "structure": {"cell": {"a": 3.256, "c": 6.688}, "sites": [["Sc", "2g", 0, 0, 0.2335], ["Fe", "1c", 0.5, 0.5, 0], ["Ga", "1d", 0.5, 0.5, 0.5]], "relaxed_in": "r²SCAN", "starting_structure": "a calculated one from the Alexandria database"}, "values": {"anisotropy_constant_MJ_per_m3": -0.37, "anisotropy_energy_meV_per_magnetic_atom": -0.16, "easy_plane_at_right_angles_to": "c", "direction_is_clear_of_the_k_point_error": true, "orbital_moments_μB": {"spins along c": {"Sc": -0.004, "Fe": 0.052}, "spins along a": {"Sc": -0.002, "Fe": 0.058}}}, "ground_state": {"method": "r²SCAN", "program": "dft", "energy_above_hull_meV_per_atom": 123, "magnetic_order": "antiferromagnetic"}, "notes_on_the_results": {"notes": ["In the calculated order, spins are parallel out to 6.51 Å, and opposed in all of the Fe–Fe pairs at 6.69 Å and in none at 7.28 Å. The real crystal's pattern can be another.", "Spin–orbit coupling is added to the collinear state by second variation. In r²SCAN the spin moments within atomic spheres are Sc ±0.29, Fe ±2.42 μB.", "The spins lie in the plane at right angles to c. Along c they cost 0.165 meV per magnetic atom more, so K = −0.373 MJ/m³, to within about 0.021 from the k-points and how they are summed.", "In meV per magnetic atom, the energy along a less that along c is made of −0.137 from spin–orbit coupling in second variation with smearing, −0.001 from removing the smearing and −0.027 from the dipolar fields between the atoms (without a sample's shape). Half the change in each element's spin–orbit energy is Sc −0.012, Fe −0.121, Ga +0.000. That splits what two elements cause together equally between them, and would add up to the first part if second order were exact.", "Orbital moments are means over a site's atoms, projected on orthogonalised (Löwdin) atomic orbitals, in second variation, and positive where parallel to the atom's spin.", "The dipolar part is summed over the spin density of the run without spin–orbit coupling. It leaves out each atom's field on itself, taking an atom to be all the points that lie nearest to it. With touching spheres as the atoms, it would be −0.025 meV per magnetic atom, in place of −0.027.", "In its projected form, r²SCAN sees the spin density only along the direction that is being tested, so a tilt of the spins away from that direction has no exchange field.", "The finest k-mesh has 2,304 points. The directions' energies are summed on it by tetrahedra, which have no smearing but converge more slowly with the k-mesh. The density, the spin and orbital moments and the elements' shares have a Gaussian smearing of 0.1 eV. The PAW data and the cutoff, of 561 eV, are the defaults of the DFT code.", "The remaining notes are on the crystal's structure and ground state.", "Against the structure on which the magnetic orders were first compared, the lowest one's relaxation strains the crystal by up to 2.7%."]}, "run_times": {"this_property": ["r²SCAN single point (8 atoms, 288 k-points, spin-polarised): 16 s on 4 vCPUs (Intel Xeon).", "NumPy and SciPy, dipolar sum over the spin density: 4 s on 4 vCPUs (Intel Xeon).", "r²SCAN single point with force-theorem magnetic anisotropy, continued from the converged state (8 atoms, 288 k-points, 2,304-point k-mesh for the non-self-consistent bands, spin-polarised): 2.4 min on 4 vCPUs (Intel Xeon).", "Together these used 11 vCPU-minutes."]}}